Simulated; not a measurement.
{"formula": "SrNb2O3(PO4)2", "space_group": "R-3m", "property": "surface energy and band edges", "of": {"face": "(1 0 -1 7)", "terminations": ["O, with O at 0.37 Å and O2P at 1.09 Å beneath it as cut", "O, with O2P at 1.09 Å beneath it as cut"]}, "method": {"name": "r²SCAN on a slab", "program": "dft"}, "notes": ["The cut isn't flat, but goes round some atoms.", "The cut breaks 10.8 Sr–O (2.73 to 3.05 Å) and 4.0 Nb–O (1.88 to 2.06 Å) bonds per nm², for the two new faces together.", "The slab's two sides differ, so its energy and stress are their means, and any pair of numbers is in the order of the terminations.", "The slab is bare and stoichiometric. A learned potential (PET-OMat) chose its cut.", "The remaining notes are on the crystal's structure and ground state.", "The gap in r²SCAN is typically 20 to 30% too narrow, by our tests."], "caution": "Some of these results are doubtful; see the notes after them.", "values": {"mean_surface_energy_J_per_m2": null, "ionisation_energy_eV": null, "electron_affinity_eV": null}, "structure": {"cell": {"a": 5.273, "c": 27.755}, "sites": [["Sr", "3a", 0, 0, 0], ["Nb", "6c", 0, 0, 0.127], ["P", "6c", 0, 0, 0.3934], ["O", "6c", 0, 0, 0.3394], ["O", "9d", 0.5, 0, 0.5], ["O", "18h", 0.1591, 0.8409, 0.5868]], "relaxed_in": "r²SCAN", "starting_structure": "a calculated one, made by putting other elements into a structure from the Materials Project or the Crystallography Open Database and relaxing it with the learned potential PET-OMat", "slab": {"atoms": 96, "thickness_A": 18.0, "surface_cell": {"a": 5.27, "b": 14.36, "gamma": 100.6}}}, "ground_state": {"method": "r²SCAN", "program": "dft", "energy_above_hull_meV_per_atom": 32, "magnetic_order": "none"}, "notes_on_the_results": {"notes": ["As cut, the slab has an electric field inside, from a polar cut or from charge that passes between its sides, and it wasn't relaxed. Another termination of this face needn't have one. Such a field tilts a slab's levels, and makes its energy depend on its thickness. So its figures are unreliable, and none is given as a value."], "on_the_method": {"known_error": "None applies, since it gives no value."}}, "run_times": {"this_property": ["The learned potential PET-OMat, first guess at the structure, which DFT may not use (16 atoms): 12 s on 4 vCPUs (Intel Xeon).", "The learned potential PET-OMat, screening and relaxations of candidate slabs, 4 runs (at most 128 atoms): from 6.8 min (1 face) to 20 min (13 faces) on 16 vCPUs (AMD EPYC), summing to 43 min.", "r²SCAN relaxation in a fixed cell, 6 runs (cell with vacuum): from 36 s (64 atoms, 8 k-points, 6 steps) to 9.3 min (160 atoms, 4 k-points, 15 steps) on 16 vCPUs (Intel Xeon), summing to 24 min.", "r²SCAN single point, 15 runs: from 18 s (64 atoms, 6 k-points, cell with vacuum) to 15 min (160 atoms, 36 k-points, cell with vacuum) on 16 vCPUs (Intel Xeon), summing to 42 min.", "r²SCAN single point, 5 runs: from 35 s (32 atoms, 28 k-points) to 98 s (32 atoms, 36 k-points) on 4 vCPUs (Intel Xeon), summing to 4.1 min.", "r²SCAN single point with band energies, 3 runs (cell with vacuum): from 1.7 min (96 atoms, 12 k-points, bands at 18 k-points) to 7.8 min (160 atoms, 4 k-points, bands at 14 k-points) on 16 vCPUs (Intel Xeon), summing to 15 min.", "r²SCAN single point with band energies, 2 runs (16 atoms, bands at 1 k-point): 18 s (49 k-points) and 18 s (32 k-points) on 4 vCPUs (Intel Xeon).", "HSE06 single point with band energies (16 atoms, 49 k-points, bands at 1 k-point): 19 s on 16 vCPUs (Intel Xeon).", "HSE06 single point (64 atoms, 6 k-points, cell with vacuum): 2.3 min on 16 vCPUs (Intel Xeon).", "Together these used 34 vCPU-hours.", "These runs were for 5 cuts of its faces together."]}}